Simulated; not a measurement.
{"material": "amorphous SiO₂/largely crystalline HfO₂ with an oxide layer of 50% Ag and 50% Y, at 10.9×10¹⁴ cations/cm²", "family": "thinner and thicker dipole layers between amorphous silica and largely crystalline hafnia", "design": {"dopant": "Ag", "codopant": "Y", "share": 50, "cations": 12}, "added_cations_1e14_per_cm2": {"Ag": 5.44, "Y": 5.44}, "method": "Learned potentials made this structure. NEP89 quenched the two films, and PET-MAD relaxed them, and then, with every mass set to 25 u, melted the middle of the stack at 5000 K, held it at 3200 K for 4.5 ps, cooled it to 1400 K in 9 ps and then to 100 K, and relaxed it. r²SCAN at 500 eV (PAW, Γ point, dipole correction) then relaxed it for up to 12 steps, towards 0.12 eV/Å. Atoms tagged 0 stayed where the potentials put them, and those tagged 2 moved as one body. The undoped stacks' and crystalline oxides' values were calculated beforehand in the DFT code, with the same PAW files. A threshold shift is the vacuum step of a blank, which is the same stack with a layer of HfO₂, less this stack's. The blank's layer has as many cations as this one. What HSE06 adds to the blank is taken from a blank with eight. No cell was tested for whether bonds still join the silica to the hafnia.", "check_against_measurements": "At this dose the method failed its check. With La, Al and Y, mean shifts from the blank were 0.37 V off, where predicting no shift gives 0.29, though the three came out in the measured order. From the stack with no layer, which wasn't the check's zero, they were 0.20 V off. The measured values were interpolated or scaled from other doses, and the other elements and quantities are unchecked at this one. No measured shift was compared for Ag. Measured with Y alone, in other stacks: −0.14 V for 0.1 nm of its oxide, and −0.22 V for 0.7 nm (Zheng et al., IEEE Transactions on Electron Devices, 2022).", "limits": "There is no silicon channel, gate metal or fixed charge, and the layer was put at the interface by hand. The potentials have no explicit long-range electrostatics. PET-MAD's energies favour large dipoles more than r²SCAN's do, so it probably exaggerates differences between layers. The slab's free faces can set its gap. The melt's height is fixed by an assumed volume for each oxide, which the added thickness mostly repeats.", "note": "This is one small glass. Its step scatters from glass to glass by 0.6 to 1.2 V, depending on the layer, so only the mean of many is a prediction. A state's shares are as the DFT code divides it among the atoms, and another division would give other shares.", "zero_of_the_shifts": "The blank only adds HfO₂ to HfO₂, which should shift nothing, yet its vacuum step lies 0.41 ± 0.05 V from that of the stack with no layer, for an unknown cause. So the zero of these shifts is unsure by about that much, and those from the blank were mostly more negative than the measured ones.", "threshold_shift_of_all_cells_V": {"mean": -1.019, "standard_error": 0.088, "cells": 117, "mean_from_the_stack_with_no_layer": -0.579}, "r2SCAN": {"vacuum_step_hafnia_less_silica_eV": 0.152, "slab_gap_eV": 1.652, "highest_filled_state_shares": {"Si": 0.0, "O": 0.62, "Hf": 0.01, "Y": 0.02, "Ag": 0.35}, "lowest_empty_state_shares": {"Si": 0.01, "O": 0.4, "Hf": 0.02, "Y": 0.03, "Ag": 0.55}, "threshold_shift_V": -1.517, "largest_force_left_eV_per_angstrom": 0.092, "dopants": {"Ag": {"effective_coordination_number": 2.81, "oxygen_bond_angstrom": 2.324, "share_of_its_oxygens_on_Si": 0.38, "share_of_its_oxygens_on_Hf": 0.54}, "Y": {"effective_coordination_number": 4.78, "oxygen_bond_angstrom": 2.238, "share_of_its_oxygens_on_Si": 0.27, "share_of_its_oxygens_on_Hf": 0.64}}, "Si_O_Si_bridges": 44, "oxygens_on_one_Si": 8, "O_O_bonds": 0}, "structure_from_the_learned_potentials": {"cell_angstrom": [10.5, 10.5, 30.0], "elements": "Si O O O O Si Si O O O Si O Si O O Si Si O Si Si O O O O O O O Si O O Si O O O O O O O Si O Si Si O O Si O Si O O O O Si O O O O Si O O O Si O O Si O O Si O O Si Si Si O O O O Hf O O Hf Hf O O O O O Hf O O O O O Hf O O O Hf O O O O O O Hf O O Hf Hf Hf O O O O O Hf O O Hf Hf Hf O O Hf O O Hf O O O O Hf Hf O O Hf O Hf O Hf Hf O Hf Hf O Y Ag Ag O O Ag Y O Ag O Ag O O Y O O O Y O Y Y O Ag O", "tags": "111110100100100011010101010011010011110010011010100100100001111001011011112111211211121112121122212211112122121221111112222221212122112222122222111111111111111111111111", "positions_angstrom": [[6.607, 1.884, 14.692], [10.288, 10.052, 14.345], [2.953, 8.237, 10.965], [0.074, 1.512, 12.576], [6.389, 3.492, 14.717], [1.683, 9.349, 5.837], [9.124, 6.854, 9.537], [3.358, 4.165, 8.432], [4.925, 0.256, 5.594], [8.084, 7.904, 10.288], [9.61, 0.079, 6.021], [5.833, 0.377, 8.061], [4.194, 1.531, 11.187], [0.012, 7.313, 8.713], [5.95, 8.423, 5.265], [5.747, 9.278, 8.331], [8.588, 2.393, 9.898], [4.21, 2.559, 12.423], [7.364, 8.308, 6.109], [7.051, 0.66, 11.804], [2.105, 6.207, 7.68], [9.543, 3.9, 12.469], [8.967, 1.576, 5.843], [3.486, 4.102, 14.339], [4.511, 8.769, 7.386], [5.658, 8.992, 9.875], [7.072, 8.589, 7.692], [4.584, 9.181, 5.791], [10.175, 2.658, 10.243], [3.293, 0.222, 11.492], [1.116, 0.447, 8.142], [5.718, 1.048, 11.005], [8.209, 4.13, 6.533], [3.106, 8.949, 5.114], [1.042, 9.592, 12.118], [1.3, 6.041, 12.991], [8.222, 1.061, 10.758], [7.054, 9.516, 12.049], [8.014, 2.541, 6.765], [8.266, 6.064, 8.433], [0.765, 0.24, 13.281], [0.682, 6.831, 7.308], [0.907, 7.991, 6.23], [1.609, 3.584, 11.953], [6.675, 8.362, 10.969], [1.533, 2.036, 8.127], [0.136, 2.902, 11.802], [8.243, 2.182, 8.337], [1.646, 5.435, 10.235], [2.145, 10.183, 7.149], [6.48, 2.259, 6.357], [2.184, 9.688, 10.959], [10.131, 0.107, 7.578], [10.202, 5.732, 6.652], [7.221, 1.389, 13.226], [7.892, 6.78, 5.94], [8.597, 5.654, 6.884], [3.987, 2.076, 7.167], [8.492, 9.428, 5.701], [9.433, 5.862, 10.791], [1.949, 5.185, 11.834], [3.979, 6.399, 9.471], [7.815, 3.714, 10.496], [5.31, 1.259, 6.798], [0.48, 10.253, 5.143], [3.611, 2.069, 9.791], [3.064, 2.584, 8.365], [1.451, 10.241, 9.603], [3.572, 5.721, 11.905], [2.675, 5.5, 9.0], [4.036, 7.029, 10.948], [8.477, 4.758, 11.59], [4.429, 8.129, 20.178], [2.596, 2.189, 18.955], [1.955, 9.306, 23.073], [4.967, 6.378, 14.726], [2.71, 0.646, 17.54], [3.401, 5.348, 17.06], [8.953, 9.306, 23.071], [0.301, 9.128, 19.324], [8.651, 6.737, 20.796], [3.705, 8.98, 24.885], [7.019, 7.926, 20.57], [5.955, 3.059, 17.689], [0.318, 2.39, 20.706], [1.95, 1.333, 22.871], [10.011, 3.912, 19.649], [7.427, 6.345, 16.62], [9.037, 5.691, 19.103], [5.454, 4.054, 23.071], [10.386, 7.791, 20.718], [8.955, 4.058, 23.075], [5.449, 6.41, 20.614], [6.129, 10.17, 18.711], [3.704, 1.287, 24.825], [0.203, 6.539, 24.836], [3.706, 10.419, 23.355], [3.615, 5.582, 21.156], [7.204, 6.538, 24.831], [1.955, 4.058, 23.07], [3.926, 9.664, 17.089], [7.294, 0.14, 21.254], [3.844, 0.218, 21.185], [1.972, 3.946, 17.517], [0.207, 3.728, 24.884], [10.175, 8.15, 17.63], [5.454, 7.833, 24.461], [0.203, 10.421, 23.356], [1.716, 6.273, 20.674], [7.203, 3.728, 24.886], [7.162, 5.374, 21.242], [0.203, 8.981, 24.884], [8.952, 1.334, 22.874], [0.34, 10.442, 21.204], [0.491, 8.854, 15.904], [1.477, 4.803, 19.289], [2.01, 10.219, 19.259], [9.092, 1.055, 20.744], [5.601, 9.715, 20.53], [8.953, 7.834, 24.462], [8.955, 6.585, 22.877], [3.705, 6.538, 24.833], [5.453, 2.582, 24.461], [5.452, 1.333, 22.875], [0.204, 1.288, 24.828], [2.043, 1.178, 20.668], [7.202, 8.979, 24.886], [9.627, 7.533, 15.142], [5.452, 6.581, 22.878], [0.001, 5.258, 21.278], [8.954, 2.582, 24.46], [1.953, 7.835, 24.465], [8.395, 2.592, 19.659], [1.871, 7.547, 19.176], [0.204, 5.173, 23.362], [5.455, 9.304, 23.069], [3.705, 5.171, 23.36], [7.205, 1.287, 24.832], [3.463, 2.137, 14.388], [7.204, 5.17, 23.359], [1.953, 6.585, 22.88], [1.954, 2.583, 24.457], [7.205, 10.421, 23.358], [3.704, 3.729, 24.885], [3.635, 7.62, 18.034], [9.987, 7.456, 12.899], [7.498, 6.849, 14.361], [2.718, 2.328, 16.32], [5.554, 7.284, 11.558], [6.886, 8.259, 17.64], [7.184, 1.497, 18.064], [5.138, 1.179, 14.842], [7.993, 9.504, 15.199], [7.351, 5.432, 12.483], [9.852, 1.696, 16.44], [2.189, 7.921, 15.884], [10.425, 3.379, 17.779], [9.567, 6.086, 16.959], [5.37, 6.228, 18.645], [7.619, 1.234, 15.821], [9.237, 10.433, 19.092], [5.324, 4.796, 13.259], [0.934, 5.087, 16.174], [5.663, 4.936, 16.832], [2.525, 5.964, 14.977], [2.122, 0.738, 13.98], [4.927, 8.487, 15.452], [0.947, 0.073, 16.871]]}, "structure_after_r2SCAN": {"cell_angstrom": [10.5, 10.5, 30.0], "elements": "Si O O O O Si Si O O O Si O Si O O Si Si O Si Si O O O O O O O Si O O Si O O O O O O O Si O Si Si O O Si O Si O O O O Si O O O O Si O O O Si O O Si O O Si O O Si Si Si O O O O Hf O O Hf Hf O O O O O Hf O O O O O Hf O O O Hf O O O O O O Hf O O Hf Hf Hf O O O O O Hf O O Hf Hf Hf O O Hf O O Hf O O O O Hf Hf O O Hf O Hf O Hf Hf O Hf Hf O Y Ag Ag O O Ag Y O Ag O Ag O O Y O O O Y O Y Y O Ag O", "tags": "111110100100100011010101010011010011110010011010100100100001111001011011112111211211121112121122212211112122121221111112222221212122112222122222111111111111111111111111", "positions_angstrom": [[6.519, 1.75, 14.696], [10.181, 9.91, 14.266], [2.924, 8.201, 10.97], [0.015, 1.47, 12.593], [6.298, 3.355, 14.74], [1.683, 9.349, 5.837], [9.115, 6.844, 9.548], [3.358, 4.165, 8.432], [4.925, 0.256, 5.594], [8.063, 7.89, 10.282], [9.61, 0.079, 6.021], [5.833, 0.377, 8.061], [4.176, 1.503, 11.186], [0.012, 7.313, 8.713], [5.95, 8.423, 5.265], [5.747, 9.278, 8.331], [8.571, 2.36, 9.903], [4.171, 2.513, 12.432], [7.364, 8.308, 6.109], [7.027, 0.627, 11.803], [2.105, 6.207, 7.68], [9.504, 3.863, 12.46], [8.967, 1.576, 5.843], [3.406, 3.98, 14.362], [4.511, 8.769, 7.386], [5.648, 8.974, 9.866], [7.072, 8.589, 7.692], [4.584, 9.181, 5.791], [10.157, 2.612, 10.244], [3.286, 0.182, 11.467], [1.116, 0.447, 8.142], [5.702, 1.035, 10.996], [8.209, 4.13, 6.533], [3.106, 8.949, 5.114], [0.995, 9.561, 12.066], [1.24, 5.992, 12.959], [8.195, 1.025, 10.75], [7.021, 9.492, 12.042], [8.014, 2.541, 6.765], [8.266, 6.064, 8.433], [0.679, 0.152, 13.262], [0.682, 6.831, 7.308], [0.907, 7.991, 6.23], [1.57, 3.544, 11.931], [6.651, 8.336, 10.969], [1.533, 2.036, 8.127], [0.098, 2.854, 11.811], [8.243, 2.182, 8.337], [1.62, 5.41, 10.211], [2.145, 10.183, 7.149], [6.48, 2.259, 6.357], [2.163, 9.66, 10.95], [10.131, 0.107, 7.578], [10.202, 5.732, 6.652], [7.188, 1.34, 13.231], [7.892, 6.78, 5.94], [8.597, 5.654, 6.884], [3.987, 2.076, 7.167], [8.492, 9.428, 5.701], [9.385, 5.834, 10.801], [1.91, 5.146, 11.81], [3.973, 6.387, 9.483], [7.793, 3.678, 10.475], [5.31, 1.259, 6.798], [0.48, 10.253, 5.143], [3.608, 2.061, 9.788], [3.064, 2.584, 8.365], [1.452, 10.222, 9.584], [3.532, 5.672, 11.896], [2.675, 5.5, 9.0], [4.011, 6.997, 10.971], [8.422, 4.716, 11.591], [4.263, 7.873, 20.201], [2.436, 1.985, 18.966], [1.769, 9.041, 23.068], [4.873, 6.241, 14.712], [2.551, 0.464, 17.538], [3.221, 5.21, 17.056], [8.768, 9.041, 23.066], [0.127, 8.883, 19.376], [8.463, 6.469, 20.803], [3.52, 8.715, 24.88], [6.848, 7.669, 20.58], [5.742, 2.796, 17.61], [0.139, 2.139, 20.69], [1.765, 1.069, 22.866], [9.85, 3.662, 19.634], [7.253, 6.091, 16.699], [8.89, 5.45, 19.085], [5.268, 3.79, 23.066], [10.196, 7.527, 20.737], [8.769, 3.793, 23.07], [5.266, 6.139, 20.636], [5.917, 9.939, 18.738], [3.518, 1.022, 24.82], [0.018, 6.274, 24.831], [3.52, 10.154, 23.35], [3.429, 5.321, 21.153], [7.019, 6.273, 24.826], [1.77, 3.793, 23.065], [3.736, 9.451, 17.098], [7.123, -0.109, 21.241], [3.644, -0.046, 21.166], [1.813, 3.761, 17.518], [0.021, 3.463, 24.88], [10.054, 7.968, 17.617], [5.268, 7.569, 24.456], [0.018, 10.156, 23.351], [1.532, 6.026, 20.694], [7.017, 3.463, 24.882], [6.986, 5.104, 21.224], [0.018, 8.717, 24.879], [8.766, 1.069, 22.87], [0.164, 10.187, 21.191], [0.293, 8.723, 15.887], [1.316, 4.59, 19.276], [1.795, 10.025, 19.203], [8.913, 0.809, 20.741], [5.42, 9.468, 20.566], [8.768, 7.569, 24.457], [8.77, 6.32, 22.872], [3.52, 6.273, 24.828], [5.268, 2.318, 24.456], [5.266, 1.068, 22.87], [0.018, 1.023, 24.823], [1.866, 0.943, 20.665], [7.017, 8.714, 24.881], [9.302, 7.474, 15.152], [5.266, 6.316, 22.873], [-0.182, 4.99, 21.262], [8.769, 2.318, 24.456], [1.768, 7.57, 24.46], [8.224, 2.352, 19.648], [1.711, 7.338, 19.232], [0.019, 4.908, 23.357], [5.27, 9.04, 23.064], [3.52, 4.907, 23.355], [7.019, 1.022, 24.827], [3.384, 2.017, 14.42], [7.019, 4.905, 23.354], [1.767, 6.32, 22.875], [1.769, 2.318, 24.452], [7.02, 10.156, 23.353], [3.518, 3.464, 24.88], [3.481, 7.413, 18.093], [9.851, 7.288, 12.992], [7.196, 6.806, 14.456], [2.636, 2.167, 16.325], [5.527, 7.268, 11.555], [6.717, 8.021, 17.724], [6.978, 1.266, 18.094], [5.058, 1.022, 14.79], [7.79, 9.37, 15.308], [7.268, 5.334, 12.479], [9.693, 1.507, 16.407], [1.959, 7.776, 15.788], [10.315, 3.143, 17.767], [9.388, 5.916, 16.975], [5.176, 5.971, 18.666], [7.488, 1.071, 15.84], [9.06, 10.181, 19.088], [5.246, 4.644, 13.268], [0.765, 4.912, 16.158], [5.482, 4.725, 16.849], [2.365, 5.802, 15.003], [2.042, 0.652, 13.951], [4.797, 8.322, 15.509], [0.83, -0.059, 16.752]]}, "run_times": ["melt and quench of 2 cells with the learned potential PET-MAD, 64 runs (168 atoms): 2,908 to 5,626 s each on 4 vCPUs (AMD EPYC, Intel Xeon).", "r²SCAN relaxation, 120 runs (168 atoms): 112 to 866 s each on 16 vCPUs (AMD EPYC, Intel Xeon).", "HSE06 single point, 4 runs (168 atoms): 666 to 1,757 s each on 16 vCPUs (AMD EPYC, Intel Xeon)."]}